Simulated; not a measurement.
{"formula": "BaLaNiRuO6", "space_group": "I-4", "property": "band gap", "method": {"name": "HSE06, without phonons or spin–orbit coupling", "program": "dft", "known_error": "In our tests on 44 magnetic insulators of 3d metals, HSE06 missed the measured gap, mostly an edge of absorption, by 0.7 eV on average, and was usually too wide."}, "notes": ["Whether the gap is direct is judged in the zone of the magnetic cell, which is twice as large as the crystal's primitive cell and folds its bands.", "Excitations within a partly filled d shell can absorb light far below this gap.", "An atomic sphere holds only a third to three quarters of a 4d or 5d ion's spin.", "The remaining notes are on the crystal's structure and ground state.", "r²SCAN+U can choose the wrong magnetic order, or give one to a crystal that really has none."], "caution": "Some of these results are doubtful; see the notes after them.", "structure": {"cell": {"a": 5.585, "c": 8.065}, "sites": [["Ba", "2a", 0, 0, 0], ["La", "2b", 0, 0, 0.5], ["Ni", "2c", 0, 0.5, 0.25], ["Ru", "2d", 0, 0.5, 0.75], ["O", "4f", 0, 0.5, 0.5072], ["O", "8g", 0.1997, 0.2127, 0.7335]], "relaxed_in": "r²SCAN+U (U = 2.4 eV on Ni)", "starting_structure": "a calculated one from the Alexandria database"}, "values": {"band_gap_eV": 2.58, "gap_type": "direct", "least_direct_gap_eV": 2.58, "sizes_of_the_largest_moments_within_atomic_spheres_μB": {"Ni": 1.71, "Ru": 1.63, "O": 0.17}}, "ground_state": {"method": "r²SCAN+U", "program": "dft", "energy_above_hull_meV_per_atom": 27, "band_gap_eV": 1.38, "magnetic_order": "antiferromagnetic"}, "notes_on_the_results": {"notes": ["HSE06 can hold up moments and open a false gap in a compound of a 4d or 5d metal that is really a metal, as many ruthenates and molybdates are.", "The remaining notes are on the crystal's structure and ground state.", "The crystal lies 27 meV per atom above another structure of this formula, one from our own calculations in space group P-1.", "A non-collinear magnetic order, of which none was calculated, is likely to be lower.", "In its magnetic order, a distortion shifts atoms by up to 0.01 Å, which is averaged out in the structure that is given.", "The ground state leaves out spin–orbit coupling, which is strong on Ru, and can change or remove the moments, and with them the order and any gap."]}, "run_times": {"this_property": ["HSE06 single point with band energies (20 atoms, 30 k-points, bands at 6 k-points, spin-polarised): 40 s on 16 vCPUs (AMD EPYC)."]}}